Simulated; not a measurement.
{"formula": "LiTa3O8", "space_group": "C2/c", "property": "Seebeck coefficient against doping and temperature", "of": {"carriers": "holes"}, "method": {"name": "Boltzmann equation at a constant relaxation time, on HSE06's bands with spin–orbit coupling, as our own script fitted them to its levels and r²SCAN's", "program": "The DFT code and BoltzTraP2 26.3.1"}, "notes": ["BoltzTraP2 interpolated the bands from 161 k-points that symmetry leaves distinct, and misses further points near the edges by about 2 meV.", "Each mass is that of one parabolic band with as many holes and the same conductivity or Seebeck coefficient.", "The values without an axis are for grains of all orientations side by side. In so low a symmetry the axes are the conductivity's principal ones, which are found anew at each doping and temperature.", "While one sign of carrier conducts, the coefficient depends on how the relaxation time changes with energy, and not on its length. The second set of values has scattering in proportion to the density of states, which in doped crystals missed measurements by more, nearly always falling short, and sometimes had the wrong sign.", "Doping only moves the Fermi level in the static crystal's bands, which is crude at 10²¹ per cm³. Phonon drag and polarons are left out, and whether the crystal can be so doped or so heated isn't calculated.", "The remaining notes are on the crystal's structure and ground state.", "In a wide-gap oxide of Ti, V, Nb, Ta, Mo or W, the gap in r²SCAN is typically 0 to 15% below the measured edge of absorption, by our tests."], "caution": "Some of these results are doubtful; see the notes after them.", "structure": {"cell": {"a": 9.429, "b": 11.566, "c": 5.045, "beta": 90.94}, "sites": [["Li", "4e", 0, 0.1572, 0.25], ["Ta", "4e", 0, 0.6692, 0.25], ["Ta", "8f", 0.2406, 0.0868, 0.7463], ["O", "8f", 0.1166, 0.3219, 0.0754], ["O", "8f", 0.1167, 0.1969, 0.6048], ["O", "8f", 0.1325, 0.4365, 0.5817], ["O", "8f", 0.1461, 0.0491, 0.064]], "relaxed_in": "r²SCAN", "starting_structure": "a measured one from the Crystallography Open Database"}, "values": {"net_doping_per_cm3": [1e+18, 1e+19, 1e+20, 1e+21], "seebeck_coefficient_microvolt_per_K": {"300 K": [618, 421, 229, 86], "600 K": [728, 530, 334, 156], "900 K": [790, 592, 394, 205]}, "seebeck_coefficient_with_scattering_by_density_of_states_microvolt_per_K": {"300 K": [561, 363, 168, 2], "600 K": [652, 453, 256, 71], "900 K": [714, 516, 318, 126]}, "seebeck_coefficient_by_axis_microvolt_per_K": {"best conducting": {"300 K": [602, 404, 211, 60], "600 K": [705, 507, 311, 136], "900 K": [772, 574, 376, 190]}, "second": {"300 K": [648, 451, 261, 122], "600 K": [763, 565, 369, 184], "900 K": [812, 614, 416, 221]}, "third": {"300 K": [667, 469, 275, 108], "600 K": [754, 556, 358, 168], "900 K": [808, 610, 412, 220]}}, "conductivity_over_relaxation_time_1e18_per_ohm_m_s": {"300 K": [0.014, 0.13, 1.3, 8.4], "600 K": [0.0078, 0.077, 0.75, 5.9], "900 K": [0.0049, 0.049, 0.48, 4.2]}, "conductivity_over_relaxation_time_by_axis_1e18_per_ohm_m_s": {"best conducting": {"300 K": [0.028, 0.28, 2.6, 14], "600 K": [0.014, 0.14, 1.3, 9.3], "900 K": [0.0078, 0.078, 0.76, 6.3]}, "second": {"300 K": [0.0081, 0.081, 0.8, 7.2], "600 K": [0.0062, 0.062, 0.61, 5.5], "900 K": [0.0045, 0.045, 0.45, 4.1]}, "third": {"300 K": [0.0043, 0.043, 0.44, 4.4], "600 K": [0.0034, 0.034, 0.33, 2.9], "900 K": [0.0024, 0.024, 0.23, 2.1]}}, "fermi_level_below_the_valence_band_top_eV": {"300 K": [-0.13, -0.07, 0.0, 0.09], "600 K": [-0.33, -0.21, -0.09, 0.05], "900 K": [-0.56, -0.38, -0.2, -0.01]}, "conductivity_mass_in_electron_masses": {"300 K": [2.1, 2.1, 2.2, 3.3], "600 K": [3.6, 3.6, 3.7, 4.8], "900 K": [5.7, 5.8, 5.9, 6.8]}, "seebeck_mass_in_electron_masses": {"300 K": [2.6, 2.6, 2.6, 3.0], "600 K": [3.1, 3.1, 3.1, 3.2], "900 K": [3.3, 3.3, 3.3, 3.3]}, "highest_power_factor_over_relaxation_time_1e10_W_per_m_K2_s": {"300 K": 7.7, "600 K": 15, "900 K": 18}, "doping_at_that_power_factor_per_cm3": {"300 K": 3e+20, "600 K": 8e+20, "900 K": 1e+21}, "seebeck_coefficient_at_that_power_factor_microvolt_per_K": {"300 K": 153, "600 K": 175, "900 K": 205}, "gap_of_these_bands_eV": 4.96}, "ground_state": {"method": "r²SCAN", "program": "dft", "energy_above_hull_meV_per_atom": 0, "magnetic_order": "none"}, "notes_on_the_results": {"notes": ["The bands are r²SCAN's, corrected by a fit to HSE06's own levels at 39 k-points. Near the edges the fit misses a point that is left out of it by about 4 meV, on average.", "The bands have a gap of 4.96 eV, against a gap of 3.91 eV in r²SCAN with spin–orbit coupling.", "Within 0.3 eV of their top, the valence bands have maxima at Γ (one valley), at a point near k = (0.54, 0, 0.08) (2 valleys, 0.08 eV lower), at Γ (one valley, 0.11 eV lower), at a point near k = (0.06, 0.98, −0.18) (2 valleys, 0.19 eV lower) and further off at other points. Here k is in the reciprocal axes of the conventional cell. Valleys with a barrier of under 15 meV between them count as one.", "The highest power factor is sought among the dopings of 10¹⁷ to 10²¹ per cm³ that give the coefficient the carriers' own sign, and leave the Fermi level within 0.5 eV of the gap. At 900 K it is still rising at one of those limits.", "The remaining notes are on the crystal's structure and ground state.", "The crystal's relaxation moved far from the starting structure."], "on_the_method": {"known_error": "In our only tests with gaps over 1 eV in r²SCAN, on three oxides and TiCoSb, whose gaps reach 2.2 eV, it fell short of all 14 measured coefficients, typically by a third."}}, "run_times": {"this_property": ["r²SCAN+SOC single point with band energies, 6 runs (24 atoms, 36 k-points): from 13 s (bands at 5 k-points) to 62 s (bands at 71 k-points) on 16 vCPUs, summing to 3.1 min.", "Gaussian-process model of a hybrid's correction to the bands, 3 runs: 2 s each on 4 vCPUs, summing to 6 s.", "HSE06+SOC single point with band energies, 3 runs (24 atoms, 16 k-points, light settings): from 83 s (bands at 9 k-points) to 2.1 min (bands at 12 k-points) on 32 vCPUs (AMD EPYC), summing to 5.2 min.", "BoltzTraP2, band interpolation and Boltzmann transport (24 atoms, 20 bands, 161 irreducible k-points): 7 s on 4 vCPUs (Intel Xeon).", "BoltzTraP2, band interpolation and search for valleys (24 atoms, 20 bands, 161 irreducible k-points): 3 s on 4 vCPUs (Intel Xeon).", "Together these used 3.6 vCPU-hours."]}}